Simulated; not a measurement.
{"formula": "PtCu3", "space_group": "Pm-3m", "property": "relaxed structure and ground state", "method": {"name": "LDA", "program": "dft", "in_general": "The crystal is relaxed with density functional theory in a plane-wave PAW code, using LDA, the local density approximation, with spin. DFT starts from a learned potential's guess (PET-MAD or PET-OMat) where that lies near the starting structure, and from the starting structure too where the guess goes far. A few collinear magnetic orders are tried wherever a moment survives, and the relaxation keeps the starting symmetry unless such an order lowers it. All this is at 0 K, for perfectly ordered crystals, without zero-point energy, spin–orbit coupling, a Hubbard U or long-range dispersion forces.", "caveats": ["Its PAW files were made for PBE, and in tests two programs' LDA formation energies typically differed by 0.01 eV per atom, and by 0.02 in oxides."]}, "values": {"volume_Å3_per_atom": 11.95, "density_g_per_cm3": 13.4, "formation_energy_eV_per_atom": -0.128, "band_gap_eV": 0.0, "magnetic_order": "none"}, "structure": {"cell": {"a": 3.629}, "sites": [["Pt", "1a", 0, 0, 0], ["Cu", "3c", 0, 0.5, 0.5]], "relaxed_in": "LDA", "starting_structure": "a calculated one from the Materials Project", "before_relaxation": {"space_group": "Pm-3m", "cell": {"a": 3.683}, "sites": [["Pt", "1a", 0, 0, 0], ["Cu", "3c", 0, 0.5, 0.5]]}}, "notes_on_the_results": {"notes": ["Relaxed PtCu₃: space group Pm-3m, 4 atoms in the primitive cell, 11.95 Å³ per atom, 13.40 g/cm³", "Neighbours: Pt has 12 Cu at 2.57 Å [cuboctahedron]. Cu has 4 Pt at 2.57 Å and 8 Cu at 2.57 Å [cuboctahedron]. The shortest Pt–Pt distance is 3.63 Å.", "Formation energy: −0.128 eV per atom, from fcc Pt (space group Fm-3m) and fcc Cu (space group Fm-3m).", "Magnetism: no moments. No lower state came from starting with parallel spins.", "Band gap (LDA): none, so it is a metal. The density of states at the Fermi level, averaged over about 0.1 eV, is 0.45 per eV per atom."]}, "run_times": {"this_calculation": ["LDA single point, 4 runs (4 atoms): from 3 s (256 k-points, spin-polarised) to 4 s (686 k-points, spin-polarised, light settings) on 4 vCPUs (AMD EPYC), summing to 14 s.", "LDA relaxation, 2 runs (4 atoms): 4 s (864 k-points, 5 steps) and 6 s (4,394 k-points, 4 steps) on 4 vCPUs (AMD EPYC).", "LDA single point with band energies (4 atoms, 11×11×11 k-mesh, bands at 176 k-points): 4 s on 4 vCPUs (AMD EPYC).", "Together these used 1.9 vCPU-minutes."]}}